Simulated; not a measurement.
{"formula": "NaInSi2O6", "space_group": "C2/c", "property": "elastic stiffness", "method": {"name": "r²SCAN, from the stresses under strains of about 1% with the atoms relaxed, at 0 K", "program": "dft", "known_error": "In our tests of r²SCAN on semiconductors and insulators without moments, the bulk modulus was typically 6% from the measured one (167 crystals), and the shear modulus 4%, mostly too high (57)."}, "notes": ["The constants are the independent ones, in Voigt's notation, with x along a and y in the plane of a and b.", "The first three moduli are a polycrystal's, as Hill's means of Reuss's and Voigt's bounds, and they give the sound speeds and the Debye temperature. The hydrostatic bulk modulus is a single crystal's, in the limit of zero pressure. The minimum conductivity is Cahill's estimate of what vibrations alone would carry in the same solid fully disordered, at high temperature, and isn't the crystal's.", "An elastically stable crystal can still have unstable vibrations.", "The remaining notes are on the crystal's structure and ground state.", "The gap in r²SCAN is typically 20 to 30% too narrow, by our tests."], "values": {"bulk_modulus_GPa": 110, "shear_modulus_GPa": 56.8, "young_modulus_GPa": 145, "poisson_ratio": 0.28, "elastically_stable": true, "elastic_constants_GPa": {"C11": 176, "C12": 83.8, "C13": 57.1, "C22": 158, "C23": 68.2, "C33": 263, "C44": 52.2, "C55": 44.5, "C66": 71.7, "C15": 13.2, "C25": 7.5, "C35": 14.9, "C46": 0.6}, "density_g_per_cm3": 4.13, "hydrostatic_bulk_modulus_GPa": 107, "bulk_modulus_bounds_GPa": [107, 113], "shear_modulus_bounds_GPa": [54.1, 59.5], "universal_anisotropy_index": 0.55, "bulk_over_shear_modulus": 1.94, "young_moduli_along_x_y_z_GPa": [128, 112, 227], "linear_compressibilities_along_x_y_z_per_TPa": [3.38, 3.67, 2.26], "longitudinal_sound_speed_km_per_s": 6.71, "transverse_sound_speed_km_per_s": 3.71, "mean_sound_speed_km_per_s": 4.13, "debye_temperature_K": 543, "minimum_lattice_thermal_conductivity_W_per_m_K": 1.5}, "measured": ["The measured bulk modulus is 109 GPa, by high-pressure x-ray diffraction, on a single crystal (Periotto et al., Geophysical Research Abstracts, 2010).", "A bulk modulus that is fitted to volumes under pressure depends on how fast the fit lets it rise with pressure, and can be off by several per cent. At room temperature it also tends to lie below its value at 0 K.", "Measured: density 4.13 g/cm³ (pyroxene, calculated from X-ray cell)."], "structure": {"cell": {"a": 9.934, "b": 9.136, "c": 5.382, "beta": 107.46}, "sites": [["Na", "4e", 0, 0.198, 0.25], ["In", "4e", 0, 0.605, 0.25], ["Si", "8f", 0.208, 0.0864, 0.7497], ["O", "8f", 0.1198, 0.4196, 0.1538], ["O", "8f", 0.1425, 0.2455, 0.6792], ["O", "8f", 0.1509, 0.011, 0.9783]], "relaxed_in": "r²SCAN", "starting_structure": "a calculated one from the Materials Project"}, "ground_state": {"method": "r²SCAN", "program": "dft", "energy_above_hull_meV_per_atom": 0, "magnetic_order": "none"}, "run_times": {"this_property": ["r²SCAN relaxation in a fixed cell for the elastic constants, 9 runs (20 atoms, 90 k-points): from 10 s (4 steps) to 27 s (6 steps) on 16 vCPUs (AMD EPYC), summing to 2.9 min."]}}